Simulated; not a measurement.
{"formula": "LaYIn3", "space_group": "Cmcm", "property": "magnetic ground state among collinear orders", "method": {"name": "r²SCAN", "program": "dft", "known_error": "On metals with no moment on V to Ni or in an f shell in our tests, it told rightly whether a magnet has a net moment or is an antiferromagnet in 4 of 7, gave moments to 7 of 18 that have no magnetic order, and made weak magnets' moments several times too large. Its competing phases and elements may have used any of our builds. Put on one zero, their energies agreed within 0.13 meV per atom in nine of ten, but about one magnetic run in fifty ended in another state."}, "notes": ["The moments are spins alone, and a site's is that within a sphere whose radius is about 0.4 of its atom's shortest bond.", "The polarisation is averaged over about 0.1 eV."], "caution": "Some of these results are doubtful; see the notes after them.", "values": {"magnetic_order": "ferromagnetic", "kind_of_order_is_decided_in_this_method": false, "net_moment_μB_per_formula_unit": 0.4, "magnetisation_T": 0.033, "site_moments_μB": {"Y": 0.16}, "spin_polarisation_at_fermi_level_percent": 20, "list_of_orders": [{"order": "parallel spins", "energy_meV_per_magnetic_atom": 0}, {"order": "spins opposed in none of the Y–Y pairs at 6.77 Å and all at 12.66 Å", "energy_meV_per_magnetic_atom": 1.3}, {"order": "spins opposed in all of the Y–Y pairs at 6.77 Å (0.2 μB on only half of the Y)", "energy_meV_per_magnetic_atom": 10.6}, {"order": "no moments", "energy_meV_per_magnetic_atom": 23}]}, "structure": {"cell": {"a": 3.95, "b": 29.36, "c": 4.841}, "sites": [["La", "4c", 0, 0.0748, 0.25], ["Y", "4c", 0, 0.7888, 0.25], ["In", "4c", 0, 0.3768, 0.25], ["In", "4c", 0, 0.475, 0.25], ["In", "4c", 0, 0.6801, 0.25]], "relaxed_in": "r²SCAN", "starting_structure": "a calculated one from the Alexandria database"}, "ground_state": {"method": "r²SCAN", "program": "dft", "energy_above_hull_meV_per_atom": 30}, "notes_on_the_results": {"notes": ["By their coarse meshes of k-points, the list's energies can be several meV off.", "The magnetic order is undecided, since the lowest states are too close to rank with confidence. One of them has opposed spins and no net moment, and the values are for another. DFT often gives a metal weak moments that the real one lacks, so this one's may not be real.", "This is the lowest state found from ten collinear starts. The list's distances and energies, per Y, are from rougher runs with fewer k-points, on the structure relaxed from parallel spins. With the full k-points, and relaxed only where that promised a gain, the best other state lies 0.9 meV per Y higher."]}}